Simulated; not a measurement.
{"series": "Wet etching of SnF₃–OSi(OH)₃, with 3 further water molecules", "what_changes": "the etchant", "about": "These values are gathered from the members' own records, and the series may have further members that aren't given here. A pair of members is compared in the methods that have both. The methods disagree on it if two put it in opposite orders, each by more than any stated margin, and it's otherwise too close to tell if one is within that margin. Signs are counted likewise. A percentage is null where the mean size is within the margin. Agreement between methods doesn't show that they're right.", "quantities": [{"quantity": "the free-energy barrier at 25 °C, in kJ/mol, as the largest rise from the separate reactants, their complex or an intermediate", "methods_and_checks": ["Each cluster is a free molecule, whose name gives the bond that breaks after a dash, or as atoms 1 and 2 of its SMILES, and one step's rate isn't a film's etch rate. The functionals' values are def2-TZVPD single points by PySCF 2.15.1, in SMD water unless another continuum is named, on B3LYP-D4's structures, which a learned potential proposed, and with B3LYP-D4's vibrations. Any CCSD(T) is Psi4 1.11's DLPNO, with MP2's correction to the basis limit and ωB97M-V's solvation. The separate reactants are the cluster alone, and the etchant with its waters, each at 1 mol/L but for water, which is pure. Every method's barrier is along the path whose top is the lowest found by ωB97M-V, though it may start from a minimum beside that path, and every method's highest free energy is on that same path, which needn't be the lowest by the other methods. These calculations missed their check against measurements. ωB97M-V's barriers are 13 kJ/mol (17%) off on average for molecules in water, and order 49 of 53 clearly different pairs rightly, but its differences are about as far off as the measured ones are large. Against films' etch rates it's 27 kJ/mol (30%) off for Si, Ge and their compounds, and 44 (54%) too low for metals' oxides. It orders only 24 of 35 clear pairs of films rightly, and wrongly makes nitride faster than silica in dilute HF, and Ge slower than Si in H₂O₂.", "A metal starts with at most four neighbours here, fewer than it has in many solids, and so may react far more easily than its film. Its levels include its uptake of water, which is taken to be fast, so they aren't like for like with a nonmetal's. It can take up only the case's own few waters, which it shares with any second metal, so it may still have too few.", {"for": ["OH⁻", "H₃O⁺ (hydrolysis)"], "about": "Water's own path also runs in such a bath, so a barrier above water's doesn't mean that this etchant slows the step."}, {"for": ["HF with H₃O⁺", "HCl"], "about": "The etchant's parts start together, and the cost of bringing them together from a dilute bath is left out."}], "members": [{"member": "water", "note": "Hydrolysis.", "ωB97M-V": 61.3, "PBE0-D3(BJ)": 72.5, "r²SCAN-D4": 62.9, "LC-ωPBE-D3(BJ)": 71.5, "ωB97M-V in C-PCM": 61.6}, {"member": "OH⁻", "note": "Hydrolysis.", "ωB97M-V": 53.1, "PBE0-D3(BJ)": 46.8, "r²SCAN-D4": 51.5, "LC-ωPBE-D3(BJ)": 53.5, "ωB97M-V in C-PCM": 51.5}, {"member": "H₃O⁺ (hydrolysis)", "note": "Hydrolysis.", "ωB97M-V": 46.7, "PBE0-D3(BJ)": 58.4, "r²SCAN-D4": 50.6, "LC-ωPBE-D3(BJ)": 55.7, "ωB97M-V in C-PCM": 41.6}, {"member": "HF", "note": "Binding first.", "ωB97M-V": 50.8, "PBE0-D3(BJ)": 60.4, "r²SCAN-D4": 55.1, "LC-ωPBE-D3(BJ)": 59.1, "ωB97M-V in C-PCM": 45.5}, {"member": "F⁻", "note": "Binding first. Its record lists a doubt.", "ωB97M-V": 70.5, "PBE0-D3(BJ)": 62.7, "r²SCAN-D4": 69.0, "LC-ωPBE-D3(BJ)": 70.3, "ωB97M-V in C-PCM": 72.4}, {"member": "HF₂⁻", "note": "Binding first.", "ωB97M-V": 52.1, "PBE0-D3(BJ)": 61.6, "r²SCAN-D4": 54.8, "LC-ωPBE-D3(BJ)": 58.4, "ωB97M-V in C-PCM": 58.1}, {"member": "HF with H₃O⁺", "note": "Binding first. Its zero leaves out the coming together of HF and H₃O⁺ from a dilute bath, whose free energy is +21 kJ/mol by ωB97M-V at 1 mol/L, from three waters round each.", "ωB97M-V": 31.2, "PBE0-D3(BJ)": 44.8, "r²SCAN-D4": 31.3, "LC-ωPBE-D3(BJ)": 40.0, "ωB97M-V in C-PCM": 30.0}, {"member": "H₃PO₄", "note": "Binding first.", "ωB97M-V": 58.2, "PBE0-D3(BJ)": 66.5, "r²SCAN-D4": 58.4, "LC-ωPBE-D3(BJ)": 65.2, "ωB97M-V in C-PCM": 59.3}, {"member": "HCl", "note": "Binding first. Its zero leaves out the coming together of Cl⁻ and H₃O⁺ from a dilute bath, whose free energy is +22 kJ/mol by ωB97M-V at 1 mol/L, from three waters round each.", "ωB97M-V": 41.9, "PBE0-D3(BJ)": 53.9, "r²SCAN-D4": 49.3, "LC-ωPBE-D3(BJ)": 49.4, "ωB97M-V in C-PCM": 42.3}, {"member": "H₂O₂, keeping its O–O bond", "note": "Binding first.", "ωB97M-V": 60.8, "PBE0-D3(BJ)": 71.0, "r²SCAN-D4": 57.4, "LC-ωPBE-D3(BJ)": 70.9, "ωB97M-V in C-PCM": 57.1}], "agreement": {"margin": 4.0, "all methods": {"on_each_member's_sign": {"agree": 10, "disagree": 0}, "on_each_pair's_order": {"agree": 22, "disagree": 5, "too_close_to_tell": 18}}, "PBE0-D3(BJ) against ωB97M-V": {"on_each_member's_sign": {"agree": 10, "disagree": 0}, "on_each_pair's_order": {"agree": 29, "disagree": 4, "too_close_to_tell": 12}, "mean_difference": 7.2, "mean_absolute_difference_as_percent_of_the_mean_size": 19.0, "mean_absolute_difference_in_changes_between_members_as_percent_of_their_mean_size": 58.9}, "r²SCAN-D4 against ωB97M-V": {"on_each_member's_sign": {"agree": 10, "disagree": 0}, "on_each_pair's_order": {"agree": 32, "disagree": 0, "too_close_to_tell": 13}, "mean_difference": 1.37, "mean_absolute_difference_as_percent_of_the_mean_size": 5.1, "mean_absolute_difference_in_changes_between_members_as_percent_of_their_mean_size": 30.0}, "LC-ωPBE-D3(BJ) against ωB97M-V": {"on_each_member's_sign": {"agree": 10, "disagree": 0}, "on_each_pair's_order": {"agree": 34, "disagree": 0, "too_close_to_tell": 11}, "mean_difference": 6.74, "mean_absolute_difference_as_percent_of_the_mean_size": 12.9, "mean_absolute_difference_in_changes_between_members_as_percent_of_their_mean_size": 31.1}, "ωB97M-V in C-PCM against ωB97M-V": {"on_each_member's_sign": {"agree": 10, "disagree": 0}, "on_each_pair's_order": {"agree": 33, "disagree": 0, "too_close_to_tell": 12}, "mean_difference": -0.72, "mean_absolute_difference_as_percent_of_the_mean_size": 5.1, "mean_absolute_difference_in_changes_between_members_as_percent_of_their_mean_size": 31.2}}}, {"quantity": "the path's highest free energy above the separate reactants at 25 °C, in kJ/mol", "methods_and_checks": ["Each cluster is a free molecule, whose name gives the bond that breaks after a dash, or as atoms 1 and 2 of its SMILES, and one step's rate isn't a film's etch rate. The functionals' values are def2-TZVPD single points by PySCF 2.15.1, in SMD water unless another continuum is named, on B3LYP-D4's structures, which a learned potential proposed, and with B3LYP-D4's vibrations. Any CCSD(T) is Psi4 1.11's DLPNO, with MP2's correction to the basis limit and ωB97M-V's solvation. The separate reactants are the cluster alone, and the etchant with its waters, each at 1 mol/L but for water, which is pure. Every method's barrier is along the path whose top is the lowest found by ωB97M-V, though it may start from a minimum beside that path, and every method's highest free energy is on that same path, which needn't be the lowest by the other methods. These calculations missed their check against measurements. ωB97M-V's barriers are 13 kJ/mol (17%) off on average for molecules in water, and order 49 of 53 clearly different pairs rightly, but its differences are about as far off as the measured ones are large. Against films' etch rates it's 27 kJ/mol (30%) off for Si, Ge and their compounds, and 44 (54%) too low for metals' oxides. It orders only 24 of 35 clear pairs of films rightly, and wrongly makes nitride faster than silica in dilute HF, and Ge slower than Si in H₂O₂.", "A metal starts with at most four neighbours here, fewer than it has in many solids, and so may react far more easily than its film. Its levels include its uptake of water, which is taken to be fast, so they aren't like for like with a nonmetal's. It can take up only the case's own few waters, which it shares with any second metal, so it may still have too few.", {"for": ["OH⁻", "H₃O⁺ (hydrolysis)"], "about": "Water's own path also runs in such a bath, so a barrier above water's doesn't mean that this etchant slows the step."}, {"for": ["HF with H₃O⁺", "HCl"], "about": "The etchant's parts start together, and the cost of bringing them together from a dilute bath is left out."}], "members": [{"member": "water", "ωB97M-V": -69.3, "PBE0-D3(BJ)": -50.4, "r²SCAN-D4": -78.0, "LC-ωPBE-D3(BJ)": -56.1, "ωB97M-V in C-PCM": -73.7}, {"member": "OH⁻", "ωB97M-V": -152.9, "PBE0-D3(BJ)": -146.0, "r²SCAN-D4": -159.0, "LC-ωPBE-D3(BJ)": -143.3, "ωB97M-V in C-PCM": -174.0}, {"member": "H₃O⁺ (hydrolysis)", "ωB97M-V": -39.0, "PBE0-D3(BJ)": -18.7, "r²SCAN-D4": -42.8, "LC-ωPBE-D3(BJ)": -24.1, "ωB97M-V in C-PCM": -41.8}, {"member": "HF", "ωB97M-V": -63.9, "PBE0-D3(BJ)": -45.5, "r²SCAN-D4": -72.4, "LC-ωPBE-D3(BJ)": -52.4, "ωB97M-V in C-PCM": -72.4}, {"member": "F⁻", "ωB97M-V": -90.3, "PBE0-D3(BJ)": -88.1, "r²SCAN-D4": -106.7, "LC-ωPBE-D3(BJ)": -82.6, "ωB97M-V in C-PCM": -108.0}, {"member": "HF₂⁻", "ωB97M-V": -79.4, "PBE0-D3(BJ)": -62.2, "r²SCAN-D4": -89.1, "LC-ωPBE-D3(BJ)": -64.6, "ωB97M-V in C-PCM": -98.6}, {"member": "HF with H₃O⁺", "ωB97M-V": -53.3, "PBE0-D3(BJ)": -27.9, "r²SCAN-D4": -56.6, "LC-ωPBE-D3(BJ)": -36.1, "ωB97M-V in C-PCM": -53.5}, {"member": "H₃PO₄", "ωB97M-V": -71.7, "PBE0-D3(BJ)": -55.2, "r²SCAN-D4": -77.6, "LC-ωPBE-D3(BJ)": -62.3, "ωB97M-V in C-PCM": -86.3}, {"member": "HCl", "ωB97M-V": -65.4, "PBE0-D3(BJ)": -47.1, "r²SCAN-D4": -67.4, "LC-ωPBE-D3(BJ)": -53.2, "ωB97M-V in C-PCM": -68.8}, {"member": "H₂O₂, keeping its O–O bond", "ωB97M-V": -49.5, "PBE0-D3(BJ)": -32.0, "r²SCAN-D4": -62.8, "LC-ωPBE-D3(BJ)": -34.2, "ωB97M-V in C-PCM": -54.6}], "agreement": {"margin": 4.0, "all methods": {"on_each_member's_sign": {"agree": 10, "disagree": 0}, "on_each_pair's_order": {"agree": 39, "disagree": 0, "too_close_to_tell": 6}}, "PBE0-D3(BJ) against ωB97M-V": {"on_each_member's_sign": {"agree": 10, "disagree": 0}, "on_each_pair's_order": {"agree": 41, "disagree": 0, "too_close_to_tell": 4}, "mean_difference": 16.2, "mean_absolute_difference_as_percent_of_the_mean_size": 22.0, "mean_absolute_difference_in_changes_between_members_as_percent_of_their_mean_size": 21.7}, "r²SCAN-D4 against ωB97M-V": {"on_each_member's_sign": {"agree": 10, "disagree": 0}, "on_each_pair's_order": {"agree": 41, "disagree": 0, "too_close_to_tell": 4}, "mean_difference": -7.77, "mean_absolute_difference_as_percent_of_the_mean_size": 10.6, "mean_absolute_difference_in_changes_between_members_as_percent_of_their_mean_size": 16.3}, "LC-ωPBE-D3(BJ) against ωB97M-V": {"on_each_member's_sign": {"agree": 10, "disagree": 0}, "on_each_pair's_order": {"agree": 39, "disagree": 0, "too_close_to_tell": 6}, "mean_difference": 12.6, "mean_absolute_difference_as_percent_of_the_mean_size": 17.1, "mean_absolute_difference_in_changes_between_members_as_percent_of_their_mean_size": 11.2}, "ωB97M-V in C-PCM against ωB97M-V": {"on_each_member's_sign": {"agree": 10, "disagree": 0}, "on_each_pair's_order": {"agree": 40, "disagree": 0, "too_close_to_tell": 5}, "mean_difference": -9.7, "mean_absolute_difference_as_percent_of_the_mean_size": 13.2, "mean_absolute_difference_in_changes_between_members_as_percent_of_their_mean_size": 27.8}}}, {"quantity": "the free energy of the whole reaction with the neutral reagent, between separate molecules with no explicit water at 25 °C, in kJ/mol", "methods_and_checks": ["Each cluster is a free molecule, whose name gives the bond that breaks after a dash, or as atoms 1 and 2 of its SMILES, and one step's rate isn't a film's etch rate. The functionals' values are def2-TZVPD single points by PySCF 2.15.1, in SMD water unless another continuum is named, on B3LYP-D4's structures, which a learned potential proposed, and with B3LYP-D4's vibrations. Any CCSD(T) is Psi4 1.11's DLPNO, with MP2's correction to the basis limit and ωB97M-V's solvation. The separate reactants are the cluster alone, and the etchant with its waters, each at 1 mol/L but for water, which is pure.", "Against eight measured equilibria, ωB97M-V's net reactions are 28 kJ/mol (109%) too favourable for the four in which HF replaces a borate's OH, and 6 (47%) off on average for the rest.", {"for": ["HF"], "about": "Against the NBS tables (Wagman et al., J. Phys. Chem. Ref. Data 11, Suppl. 2, 1982), ωB97M-V in SMD hydrates a lone HF 14 kJ/mol (43%) too weakly, and a water 4 kJ/mol (16%) too strongly, which by itself makes the side with HF too high."}], "members": [{"member": "water", "ωB97M-V": -13.4, "PBE0-D3(BJ)": -14.0, "r²SCAN-D4": -15.1, "LC-ωPBE-D3(BJ)": -10.8, "CCSD(T)": -11.9, "ωB97M-V in C-PCM": -7.7}, {"member": "HF", "ωB97M-V": -12.9, "PBE0-D3(BJ)": -12.0, "r²SCAN-D4": -16.4, "LC-ωPBE-D3(BJ)": -12.3, "CCSD(T)": -9.1, "ωB97M-V in C-PCM": -2.1}, {"member": "H₃PO₄", "ωB97M-V": 5.7, "PBE0-D3(BJ)": 5.4, "r²SCAN-D4": 5.5, "LC-ωPBE-D3(BJ)": 5.5, "CCSD(T)": 5.9, "ωB97M-V in C-PCM": 13.0}, {"member": "HCl", "ωB97M-V": -53.2, "PBE0-D3(BJ)": -57.4, "r²SCAN-D4": -54.2, "LC-ωPBE-D3(BJ)": -48.4, "CCSD(T)": -50.8, "ωB97M-V in C-PCM": -47.6}, {"member": "H₂O₂, keeping its O–O bond", "ωB97M-V": 21.3, "PBE0-D3(BJ)": 18.2, "r²SCAN-D4": 12.1, "LC-ωPBE-D3(BJ)": 25.6, "CCSD(T)": 23.9, "ωB97M-V in C-PCM": 26.9}], "agreement": {"margin": 4.0, "all methods": {"on_each_member's_sign": {"agree": 4, "disagree": 0, "too_close_to_tell": 1}, "on_each_pair's_order": {"agree": 9, "disagree": 0, "too_close_to_tell": 1}}, "PBE0-D3(BJ) against ωB97M-V": {"on_each_member's_sign": {"agree": 5, "disagree": 0}, "on_each_pair's_order": {"agree": 9, "disagree": 0, "too_close_to_tell": 1}, "mean_difference": -1.46, "mean_absolute_difference_as_percent_of_the_mean_size": 8.5, "mean_absolute_difference_in_changes_between_members_as_percent_of_their_mean_size": 7.7}, "r²SCAN-D4 against ωB97M-V": {"on_each_member's_sign": {"agree": 5, "disagree": 0}, "on_each_pair's_order": {"agree": 9, "disagree": 0, "too_close_to_tell": 1}, "mean_difference": -3.12, "mean_absolute_difference_as_percent_of_the_mean_size": 14.6, "mean_absolute_difference_in_changes_between_members_as_percent_of_their_mean_size": 12.2}, "LC-ωPBE-D3(BJ) against ωB97M-V": {"on_each_member's_sign": {"agree": 5, "disagree": 0}, "on_each_pair's_order": {"agree": 9, "disagree": 0, "too_close_to_tell": 1}, "mean_difference": 2.42, "mean_absolute_difference_as_percent_of_the_mean_size": 11.7, "mean_absolute_difference_in_changes_between_members_as_percent_of_their_mean_size": 8.1}, "CCSD(T) against ωB97M-V": {"on_each_member's_sign": {"agree": 5, "disagree": 0}, "on_each_pair's_order": {"agree": 9, "disagree": 0, "too_close_to_tell": 1}, "mean_difference": 2.1, "mean_absolute_difference_as_percent_of_the_mean_size": 9.9, "mean_absolute_difference_in_changes_between_members_as_percent_of_their_mean_size": 4.9}, "ωB97M-V in C-PCM against ωB97M-V": {"on_each_member's_sign": {"agree": 4, "disagree": 0, "too_close_to_tell": 1}, "on_each_pair's_order": {"agree": 9, "disagree": 0, "too_close_to_tell": 1}, "mean_difference": 7.0, "mean_absolute_difference_as_percent_of_the_mean_size": 32.9, "mean_absolute_difference_in_changes_between_members_as_percent_of_their_mean_size": 7.2}}}]}